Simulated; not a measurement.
{"formula": "Bi3O2(PO4)2", "space_group": "P-1", "property": "magnetic ground state among collinear orders", "method": {"name": "r²SCAN", "program": "dft", "known_error": "On oxides and halides that come out as metals without a U in our tests, it told rightly whether a magnet has a net moment or is an antiferromagnet in 25 of 44, and gave moments to 32 of 38 that have no magnetic order. Its competing phases and elements may have used any of our builds. Put on one zero, their energies agreed within 0.13 meV per atom in nine of ten, but about one magnetic run in fifty ended in another state."}, "notes": ["The moments are spins alone, and a site's is that within a sphere whose radius is about 0.4 of its atom's shortest bond.", "A label such as Bi1 counts that element's sites, in the structure's order.", "The values with spin–orbit coupling rest on a further run, with no atom moved and the spins started along c. All the others leave it out.", "Without a U, r²SCAN can turn an insulating oxide or halide with moments into a metal.", "r²SCAN can give a metal moments that are too large, or that the real one lacks, and can choose the wrong order."], "caution": "Some of these results are doubtful; see the notes after them.", "structure": {"cell": {"a": 6.762, "b": 7.561, "c": 9.344, "alpha": 106.56, "beta": 92.47, "gamma": 113.22}, "sites": [["Bi", "2i", 0.0649, 0.2165, 0.4297], ["Bi", "2i", 0.161, 0.8642, 0.9887], ["Bi", "2i", 0.3213, 0.3063, 0.8219], ["P", "2i", 0.157, 0.6042, 0.245], ["P", "2i", 0.4548, 0.7376, 0.7319], ["O", "2i", 0.0258, 0.3866, 0.8547], ["O", "2i", 0.0721, 0.0458, 0.8777], ["O", "2i", 0.1454, 0.3864, 0.1836], ["O", "2i", 0.1316, 0.6513, 0.4113], ["O", "2i", 0.1528, 0.104, 0.6085], ["O", "2i", 0.2707, 0.81, 0.7298], ["O", "2i", 0.3649, 0.5025, 0.6597], ["O", "2i", 0.3766, 0.7552, 0.223], ["O", "2i", 0.3635, 0.1572, 0.3475], ["O", "2i", 0.4592, 0.2047, 0.0966]], "relaxed_in": "r²SCAN", "starting_structure": "a calculated one from the Materials Project"}, "values": {"magnetic_order": "ferromagnetic", "kind_of_order_is_decided_in_this_method": false, "net_moment_μB_per_formula_unit": 0.98, "magnetisation_T": 0.055, "site_moments_μB": {"Bi1": 0.04, "O1": 0.04, "O2": 0.08, "O3": 0.05, "O4": 0.06, "O5": 0.08, "O6": 0.1, "O7": 0.07, "O8": 0.09, "O9": 0.12, "O10": 0.05}, "spin_polarisation_at_fermi_level_percent": -50, "with_spin_orbit": {"net_spin_moment_μB_per_formula_unit": 0.97}, "without_it_on_the_same_k_points": {"net_spin_moment_μB_per_formula_unit": 0.98}, "list_of_orders": [{"order": "parallel spins", "energy_meV_per_magnetic_atom": 0}, {"order": "no moments", "energy_meV_per_magnetic_atom": 3.4}]}, "ground_state": {"method": "r²SCAN", "program": "dft", "energy_above_hull_meV_per_atom": 84}, "notes_on_the_results": {"notes": ["By their coarse meshes of k-points, the list's energies can be several meV off.", "The polarisation is averaged over about 0.1 eV, and is negative since it favours the minority spin.", "Another structure of this formula, one from the Materials Project in space group P-1 too but with its atoms arranged differently, lies 29 meV per atom below the crystal.", "The magnetic order is undecided, since the lowest states are too close to rank with confidence. One of them has no moments, and the values are for another.", "No state is clearly lower than this one, of those found from 12 collinear starts. The list's distances and energies, per magnetic atom, are from rougher runs with fewer k-points, on the structure relaxed from parallel spins. With the two compared states relaxed and with the full k-points, the best other state lies 1.9 meV per magnetic atom higher. One rougher run, whose opposed spins are slight within the atomic spheres, ended 2.0 meV per magnetic atom above parallel spins, and isn't counted among the other states. The atoms that count as magnetic here are 3/5 of the O.", "The ground state's Fermi level lies about 0.3 eV below a gap of about 4.0 eV, with 2 holes between them for every 30 atoms. The majority spin has a gap of 4.28 eV, with the Fermi level within 0.05 eV of its lower edge.", "By the formula's charges, its Bi has a partly filled s shell, so in the real crystal those ions may split into two valences, and have no moments. In our tests the lowest forms of BaBiO₃, SrBiO₃ and BiO₂ had two Bi sites and no moments."]}}